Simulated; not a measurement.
{"series": "dissociative adsorption, as the face changes (reaction: NH₃(g) → NH₂* + H*; crystal: 4H-SiC; cover of the other sites: H; site: an atom of a step's edge and the lower terrace's nearest)", "what_changes": "the face", "about": "These values are gathered from the members' own records, and the series may have further members that aren't given here. A pair of members is compared in the methods that have both. The methods disagree on it if two put it in opposite orders, each by more than any stated margin, and it's otherwise too close to tell if one is within that margin. Signs are counted likewise. A percentage is null where the mean size is within the margin. Agreement between methods doesn't show that they're right.", "quantities": [{"quantity": "the largest rise on the whole way from the reactants to the products, any desorption included, in eV", "methods_and_checks": ["Plane-wave PAW DFT on slabs in the DFT code, with no zero-point terms. A learned potential proposed the structures, r²SCAN+rVV10 converged them, and any other method is a single point on those. This sort of step missed our check against measurements. Against 3 measured activation energies of hydrides' and HCl's sticking on Si(001) and Ge(001), with zero-point terms added and the lowest of our mechanisms for each, r²SCAN+rVV10 was off by 0.33 eV on average (98% of their mean size), and too low in each. On the same structures the error was 0.26 eV (77%) in HSE06-D3(BJ), 0.21 eV (62%) in rev-vdW-DF2, 0.19 eV (57%) in RPBE. An apparent activation energy of sticking is only a rough measure of the saddle's energy from the gas. RPBE has no dispersion term, so can put a state that dispersion binds, as it does a large adsorbed molecule, far too high. The methods' agreement is therefore also counted without it."], "members": [{"member": "(000-1) with bilayer steps, at an atom of a step's edge and the lower terrace's nearest (bare Si and bare C)", "note": "No saddle was found.", "r²SCAN+rVV10": 0.0}, {"member": "(0001) with bilayer steps, at an atom of a step's edge and the lower terrace's nearest (bare C and bare Si)", "note": "No saddle was found.", "r²SCAN+rVV10": 0.0}]}, {"quantity": "the adsorption energy, in eV", "methods_and_checks": ["Plane-wave PAW DFT on slabs in the DFT code, with no zero-point terms. A learned potential proposed the structures, r²SCAN+rVV10 converged them, and any other method is a single point on those. This sort of step missed our check against measurements. Against 3 measured activation energies of hydrides' and HCl's sticking on Si(001) and Ge(001), with zero-point terms added and the lowest of our mechanisms for each, r²SCAN+rVV10 was off by 0.33 eV on average (98% of their mean size), and too low in each. On the same structures the error was 0.26 eV (77%) in HSE06-D3(BJ), 0.21 eV (62%) in rev-vdW-DF2, 0.19 eV (57%) in RPBE. An apparent activation energy of sticking is only a rough measure of the saddle's energy from the gas. RPBE has no dispersion term, so can put a state that dispersion binds, as it does a large adsorbed molecule, far too high. The methods' agreement is therefore also counted without it."], "members": [{"member": "(000-1) with bilayer steps, at an atom of a step's edge and the lower terrace's nearest (bare Si and bare C)", "r²SCAN+rVV10": -0.19, "HSE06-D3(BJ)": -0.21, "rev-vdW-DF2": -0.2, "RPBE": -0.03}, {"member": "(0001) with bilayer steps, at an atom of a step's edge and the lower terrace's nearest (bare C and bare Si)", "r²SCAN+rVV10": -0.27, "HSE06-D3(BJ)": -0.29, "rev-vdW-DF2": -0.27, "RPBE": -0.02}], "agreement": {"margin": 0.03, "all methods but RPBE": {"on_each_member's_sign": {"agree": 2, "disagree": 0}, "on_each_pair's_order": {"agree": 1, "disagree": 0}}, "all methods": {"on_each_member's_sign": {"agree": 0, "disagree": 0, "too_close_to_tell": 2}, "on_each_pair's_order": {"agree": 0, "disagree": 0, "too_close_to_tell": 1}}, "HSE06-D3(BJ) against r²SCAN+rVV10": {"on_each_member's_sign": {"agree": 2, "disagree": 0}, "on_each_pair's_order": {"agree": 1, "disagree": 0}, "mean_difference": -0.02, "mean_absolute_difference_as_percent_of_the_mean_size": 8.7, "mean_absolute_difference_in_changes_between_members_as_percent_of_their_mean_size": 0.0}, "rev-vdW-DF2 against r²SCAN+rVV10": {"on_each_member's_sign": {"agree": 2, "disagree": 0}, "on_each_pair's_order": {"agree": 1, "disagree": 0}, "mean_difference": -0.005, "mean_absolute_difference_as_percent_of_the_mean_size": 2.2, "mean_absolute_difference_in_changes_between_members_as_percent_of_their_mean_size": 12.5}, "RPBE against r²SCAN+rVV10": {"on_each_member's_sign": {"agree": 0, "disagree": 0, "too_close_to_tell": 2}, "on_each_pair's_order": {"agree": 0, "disagree": 0, "too_close_to_tell": 1}, "mean_difference": 0.205, "mean_absolute_difference_as_percent_of_the_mean_size": 89.1, "mean_absolute_difference_in_changes_between_members_as_percent_of_their_mean_size": 112.5}}}, {"quantity": "the reaction energy, in eV", "methods_and_checks": ["Plane-wave PAW DFT on slabs in the DFT code, with no zero-point terms. A learned potential proposed the structures, r²SCAN+rVV10 converged them, and any other method is a single point on those. This sort of step missed our check against measurements. Against 3 measured activation energies of hydrides' and HCl's sticking on Si(001) and Ge(001), with zero-point terms added and the lowest of our mechanisms for each, r²SCAN+rVV10 was off by 0.33 eV on average (98% of their mean size), and too low in each. On the same structures the error was 0.26 eV (77%) in HSE06-D3(BJ), 0.21 eV (62%) in rev-vdW-DF2, 0.19 eV (57%) in RPBE. An apparent activation energy of sticking is only a rough measure of the saddle's energy from the gas. RPBE has no dispersion term, so can put a state that dispersion binds, as it does a large adsorbed molecule, far too high. The methods' agreement is therefore also counted without it."], "members": [{"member": "(000-1) with bilayer steps, at an atom of a step's edge and the lower terrace's nearest (bare Si and bare C)", "r²SCAN+rVV10": -3.95, "HSE06-D3(BJ)": -4.12, "rev-vdW-DF2": -3.82, "RPBE": -3.23}, {"member": "(0001) with bilayer steps, at an atom of a step's edge and the lower terrace's nearest (bare C and bare Si)", "r²SCAN+rVV10": -4.08, "HSE06-D3(BJ)": -4.27, "rev-vdW-DF2": -3.97, "RPBE": -3.3}], "agreement": {"margin": 0.03, "all methods but RPBE": {"on_each_member's_sign": {"agree": 2, "disagree": 0}, "on_each_pair's_order": {"agree": 1, "disagree": 0}}, "all methods": {"on_each_member's_sign": {"agree": 2, "disagree": 0}, "on_each_pair's_order": {"agree": 1, "disagree": 0}}, "HSE06-D3(BJ) against r²SCAN+rVV10": {"on_each_member's_sign": {"agree": 2, "disagree": 0}, "on_each_pair's_order": {"agree": 1, "disagree": 0}, "mean_difference": -0.18, "mean_absolute_difference_as_percent_of_the_mean_size": 4.5, "mean_absolute_difference_in_changes_between_members_as_percent_of_their_mean_size": 15.4}, "rev-vdW-DF2 against r²SCAN+rVV10": {"on_each_member's_sign": {"agree": 2, "disagree": 0}, "on_each_pair's_order": {"agree": 1, "disagree": 0}, "mean_difference": 0.12, "mean_absolute_difference_as_percent_of_the_mean_size": 3.0, "mean_absolute_difference_in_changes_between_members_as_percent_of_their_mean_size": 15.4}, "RPBE against r²SCAN+rVV10": {"on_each_member's_sign": {"agree": 2, "disagree": 0}, "on_each_pair's_order": {"agree": 1, "disagree": 0}, "mean_difference": 0.75, "mean_absolute_difference_as_percent_of_the_mean_size": 18.7, "mean_absolute_difference_in_changes_between_members_as_percent_of_their_mean_size": 46.2}}}]}